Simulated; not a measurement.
{"material": "6 layers of WSe₂, stacked as AbA BcB CaC AbA BcB CaC", "series": ["6 layers of WSe₂: the stacking changes", "WSe₂ in rhombohedral (ABC) stacking: the number of layers changes"], "method": "Plane-wave PAW DFT in VASP, with static nuclei and a dipole correction, for a free-standing stack. It's relaxed in r²SCAN+rVV10 at 380 eV and 12×12 k-points, and again in each of rev-vdW-DF2, optB86b-vdW and LDA, on that method's own lattice. The lattice is the lone layer's. HSE06-D3(BJ) gives single points on the r²SCAN+rVV10 structures, at 350 eV and 6×6 k-points. Levels are generalised Kohn–Sham ones, on the mesh and the lines of symmetry, or for HSE06 on its mesh and at the main method's edges and valleys. Spin–orbit coupling is left out unless it's named, and starts with spin were tried in r²SCAN+rVV10. Each layer's type of structure is assumed, and it may never have been made in that form. The stacking is chosen, and keeps its threefold symmetry. It needn't be the lowest. The FFT grids are set by hand, so that compared runs share them, and VASP warns wherever one is under its accurate size.", "definitions": "A stacking's letters are its planes' sites from the bottom, with capitals for the anions and a space between layers. Two layers are parallel if the sites run the same way from the first plane of each to its second. The binding energy is against the layers alone on the same lattice, per area of one interface, and a spacing is between the facing planes of atoms. The potential's step is the electrostatic potential in the vacuum above less that below, and so is positive where the dipole points up. An electron's vacuum level is that much higher below than above. The polarisation is the dipole per area, which is ε₀ times the step. The moved electrons are those that cross the middle of a gap as the layers are put together.", "known_errors": ["Against measurements, r²SCAN+rVV10's mean absolute error, as a share of their mean, is 16% for the steps of BN's and four dichalcogenides' parallel stacks of 2 to 6 layers (chiefly Wang et al., arXiv:2108.07659, and Cao et al., arXiv:2407.20303; 14 values, mostly too low; 18% in changes between like cases, with 13 of 16 the right way; mark met); 0.3% for hexagonal layers' lattice constants, against their bulk crystals' (11 values, mostly too high; 2.2% in changes between like cases, with 53 of 53 the right way; mark met); 1.6% for the distances between layers' middles, against their bulk crystals' (13 values, mostly too high; 3.4% in changes between like cases, with 67 of 67 the right way; mark met). The marks are our own, and were set beforehand.", "r²SCAN+rVV10's steps are 10% off measured ones in bilayers and 20% in thicker stacks, for BN and dichalcogenides. It puts MoS₂'s above those of WS₂, MoSe₂ and WSe₂, where the one study of all four puts it lowest.", "The LDA has no long-range dispersion. Its binding energies in an early sample of bilayers differ from r²SCAN+rVV10's by 34% (144 cases, mostly below, and 50% at worst).", "Band edges and gaps weren't checked against measurements. These methods' gaps, HSE06's included, are usually under a free layer's quasiparticle gap."], "layers": [{"layer": "WSe₂", "structure": "trigonal prismatic (H)", "r²SCAN+rVV10": {"own_lattice_constant_A": 3.303, "strain_percent": 0.0, "size_of_its_own_step_V": 0.0}}], "each_layer_against_the_one_below": ["parallel", "parallel", "parallel", "parallel", "parallel"], "lattice_constant_A": {"r²SCAN+rVV10": 3.303, "rev-vdW-DF2": 3.299, "optB86b-vdW": 3.297, "LDA": 3.252}, "binding_energy_meV_per_A2": {"r²SCAN+rVV10": 21.93, "LDA": 12.45}, "spacings_from_the_bottom_A": {"r²SCAN+rVV10": [3.273, 3.267, 3.266, 3.266, 3.274], "rev-vdW-DF2": [3.184, 3.184, 3.186, 3.185, 3.184], "optB86b-vdW": [3.197, 3.197, 3.198, 3.197, 3.198], "LDA": [3.077, 3.086, 3.088, 3.086, 3.077]}, "potential's_step_mV": {"r²SCAN+rVV10": -244.8, "rev-vdW-DF2": -267.1, "optB86b-vdW": -253.8, "LDA": -330.4, "HSE06-D3(BJ)": -230.7}, "methods_agree_on_its_sign": "yes", "polarisation_pC_per_m": {"r²SCAN+rVV10": -2.168, "rev-vdW-DF2": -2.365, "optB86b-vdW": -2.247, "LDA": -2.925, "HSE06-D3(BJ)": -2.043}, "rise_of_the_mean_potential_at_the_atoms_from_each_layer_to_the_next_mV": {"r²SCAN+rVV10": [-40.6, -49.0, -49.3, -49.4, -55.1], "rev-vdW-DF2": [-42.8, -53.4, -53.3, -53.5, -62.1], "rev-vdW-DF2 with spin–orbit coupling": [-42.5, -53.0, -53.0, -53.1, -61.4], "optB86b-vdW": [-41.1, -50.8, -50.7, -50.9, -58.6], "LDA": [-52.4, -65.9, -65.4, -65.5, -78.3], "HSE06": [-37.5, -46.2, -46.4, -46.6, -52.7]}, "electrons_moved_up_across_each_gap_1e12_per_cm2": {"r²SCAN+rVV10": [1.35, 1.45, 1.46, 1.46, 1.51]}, "gap_eV": {"r²SCAN+rVV10": 1.164, "rev-vdW-DF2": 0.965, "rev-vdW-DF2 with spin–orbit coupling": 0.783, "optB86b-vdW": 0.997, "LDA": 0.856, "HSE06": 1.563}, "valence_and_conduction_edges_against_the_vacuum_above_eV": {"r²SCAN+rVV10": [-5.141, -3.977], "rev-vdW-DF2": [-5.168, -4.203], "rev-vdW-DF2 with spin–orbit coupling": [-5.085, -4.302], "optB86b-vdW": [-5.129, -4.132], "LDA": [-5.162, -4.306], "HSE06": [-5.312, -3.749]}, "their_places": {"r²SCAN+rVV10": ["Γ, with 0%, 2%, 9%, 30%, 44% and 16% on the layers from the bottom", "0.56 of the way from Γ to K, with 23%, 38%, 26%, 10%, 3% and 0% on the layers from the bottom"], "rev-vdW-DF2 with spin–orbit coupling": ["K, with 0%, 0%, 0%, 0%, 1% and 99% on the layers from the bottom", "0.56 of the way from Γ to K, with 27%, 38%, 24%, 9%, 2% and 0% on the layers from the bottom"], "HSE06": ["Γ, with 0%, 2%, 11%, 31%, 42% and 14% on the layers from the bottom", "0.56 of the way from Γ to K, with 22%, 36%, 27%, 12%, 3% and 1% on the layers from the bottom"]}, "r²SCAN+rVV10_structure": {"cell_A": [[2.8606, -1.6516, 0.0], [2.8606, 1.6516, 0.0], [0.0, 0.0, 51.0]], "fractional_positions": {"Se": "0.0000 0.0000 0.1436; 0.0000 0.0000 0.2090; 0.3333 0.3333 0.2731; 0.3333 0.3333 0.3385; 0.6667 0.6667 0.4026; 0.6667 0.6667 0.4680; 0.0000 0.0000 0.5320; 0.0000 0.0000 0.5974; 0.3333 0.3333 0.6615; 0.3333 0.3333 0.7269; 0.6667 0.6667 0.7910; 0.6667 0.6667 0.8564", "W": "0.3333 0.3333 0.1763; 0.6667 0.6667 0.3058; 0.0000 0.0000 0.4353; 0.3333 0.3333 0.5647; 0.6667 0.6667 0.6942; 0.0000 0.0000 0.8237"}}, "run_times": ["r²SCAN+rVV10 relaxation in VASP, 3 runs (3 atoms): 64 to 159 s each on 8 vCPUs (AMD EPYC).", "r²SCAN+rVV10 relaxation in VASP (18 atoms): 1,685 s on 16 vCPUs (AMD EPYC).", "r²SCAN+rVV10 single point and bands in VASP (18 atoms): 449 s on 32 vCPUs (AMD EPYC).", "rev-vdW-DF2 relaxation in VASP, 2 runs (3 atoms): 74 to 81 s each on 8 vCPUs (AMD EPYC).", "rev-vdW-DF2 relaxation in VASP (18 atoms): 466 s on 16 vCPUs (AMD EPYC).", "rev-vdW-DF2 single point and bands in VASP (18 atoms): 217 s on 32 vCPUs (AMD EPYC).", "rev-vdW-DF2 single point and bands with spin–orbit coupling in VASP (18 atoms): 1,661 s on 32 vCPUs (AMD EPYC).", "optB86b-vdW relaxation in VASP, 2 runs (3 atoms): 79 to 81 s each on 8 vCPUs (AMD EPYC, Intel Xeon).", "optB86b-vdW relaxation in VASP (18 atoms): 803 s on 16 vCPUs (AMD EPYC).", "optB86b-vdW single point and bands in VASP (18 atoms): 202 s on 32 vCPUs (AMD EPYC).", "LDA relaxation in VASP, 2 runs (3 atoms): 29 to 35 s each on 8 vCPUs (AMD EPYC).", "LDA relaxation in VASP (18 atoms): 689 s on 16 vCPUs (AMD EPYC).", "LDA single point and bands in VASP (18 atoms): 127 s on 32 vCPUs (Intel Xeon).", "r²SCAN+rVV10 single points with spin in VASP (18 atoms): 1,580 s on 16 vCPUs (AMD EPYC).", "r²SCAN+rVV10 single points of the layers, together and alone, in VASP (18 atoms): 679 s on 16 vCPUs (Intel Xeon).", "HSE06-D3(BJ) single point in VASP (18 atoms): 2,638 s on 32 vCPUs (Intel Xeon)."]}